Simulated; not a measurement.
{"formula": "CuGaS2", "space_group": "I-42d", "property": "point defect", "of": {"defect": "N on S's site"}, "method": {"name": "r²SCAN supercell at one k-point, searched from several starting structures in PBEsol, corrected for its size, and set against HSE06's band edges", "program": "VASP 6.6.1, with our DFT code for the band edges and the permittivity, and pydefect 0.10.1 for the correction", "known_error": "Twenty-four acceptors' levels were 0.26 eV from measured ones on average, and mostly too deep, and localised holes were up to 0.8 eV too deep; formation energies were 0.5 eV off for Schottky and Frenkel pairs, nearly all in halides, and a like calculation of neutral oxygen vacancies was 0.8 eV off."}, "notes": ["Charges from +1 to −1 were calculated, in a supercell of 48 atoms whose images lie 9.9 Å apart. There, at one mean-value k-point, away from Γ, VASP relaxed eight defect structures with PBEsol, and then, with r²SCAN, the best at each charge that the defect held. A relaxation stops, often at its first step in the second functional, once it is predicted to gain under 4 meV more in the first or 8 meV in the second, and that gain is counted. One that runs out of steps may have up to 50 meV left. The size correction (after Kumagai and Oba) uses a static permittivity of 9.5 to 10.2 by axis.", "N₂ is taken as no richer than at 1000 K and 1 bar, and all else is at 0 K.", "Only the nearest neighbours are listed, so longer bonds may be left out.", "The remaining notes are on the crystal's structure and ground state.", "r²SCAN puts Cu's and Ag's filled d levels too high, so such a compound's gap is typically 0.6 to 1.1 eV too narrow, and can close."], "caution": "Some of these results are doubtful; see the notes after them.", "structure": {"cell": {"a": 5.319, "c": 10.511}, "sites": [["Cu", "4a", 0, 0, 0], ["Ga", "4b", 0, 0, 0.5], ["S", "8d", 0.25, 0.25, 0.125]], "relaxed_in": "r²SCAN", "starting_structure": "a measured one from the Crystallography Open Database"}, "values": {"host_band_gap_eV": 2.15, "stable_charges": [0, -1], "further_charges_may_be_stable": true, "transition_levels": [{"charges": "0/-1", "above_valence_band_eV": 0.5, "below_conduction_band_eV": 1.65, "kind": "hole localised at the defect"}], "formation_energy_with_fermi_level_at_valence_band_top_eV": {"0": 2.15, "-1": 2.65}, "formation_energy_with_fermi_level_in_mid_gap_eV": 1.58, "growth_for_these_energies": {"favours_the_defect": "most", "chemical_potentials_from_elements_at_0_K_eV": {"N": -1.03, "S": -1.25}, "in_equilibrium_with": ["N₂ gas at 1000 K and 1 bar", "solid Cu₃Ga from the Materials Project", "solid GaS from the Materials Project"]}, "unpaired_electrons": {"0": 1, "-1": 0}, "capture_of_a_carrier": {"charge_before": 0, "captures": "electron", "zero_phonon_line_eV": 1.65, "relaxation_energy_eV": 0.15, "mean_phonon_energy_meV": 35, "huang_rhys_factor": 4.4, "classical_barrier_to_nonradiative_capture_eV": 3.64, "emission_peak_if_radiative_eV": 1.5, "emission_width_at_300_K_eV": 0.22}}, "ground_state": {"method": "r²SCAN", "program": "our DFT code", "energy_above_hull_meV_per_atom": 0, "magnetic_order": "none"}, "notes_on_the_results": {"notes": ["Aligned by the mean electrostatic potential, HSE06's valence-band top lies 0.71 eV below r²SCAN's, and its conduction-band bottom 0.18 eV above r²SCAN's, whose gap is 1.26 eV with the supercell's settings. Unless it is said below, a deep level stays put while those edges move, so its depth changes by that edge's shift.", "At the level (0/−1) the hole is localised on a pair of Cu that were 3.07 Å apart. Its energy is taken from the orbital that it empties, in the distorted cell with that orbital filled, since r²SCAN would spread it out, and moves with the valence-band top from r²SCAN to HSE06. It isn't known whether the defect can turn positive, since no starting structure put a second hole into the first one's distortion.", "At a charge of −1, it has 2 Ga at 1.90 Å and 2 Cu at 2.00 Å, where S had 2 Cu at 2.29 Å and 2 Ga at 2.29 Å. At a charge of 0 the defect has the localised hole. It is shared by two Cu, which close from 3.07 to 2.91 Å and hold 35% of its orbital each.", "At a charge of 0 the defect can capture an electron from the conduction-band bottom, which frees 1.65 eV. The atoms then move, by 1.6 amu^½ Å in mass-weighted distance, and give 0.15 eV to phonons, so the emission peaks at 1.50 eV. Of that relaxation, 0.07 eV is the correction for the cell's size, mostly for the ions' polarisation beyond it. The motion and its forces are only those within the cell. By the forces that set off that motion, the phonons' mean energy is 35 meV, and so the Huang–Rhys factor is 4.4. That makes the band 0.17 eV wide at half its height in the cold, and 0.22 eV at 300 K. The two states' parabolas cross 3.6 eV up, which is the classical barrier to capture without light. Any error in HSE06's gap passes into these energies. Stiff modes rule the phonons' mean energy, so the Huang–Rhys factor is a lower bound. In our tests in GaN, this method's emission peaks were 0.15 to 0.9 eV too low.", "With the Fermi level at the valence-band top, the formation energy is 4.00 eV at a charge of +1. By these runs that charge is never stable, and in a larger cell the defect may not keep it."]}, "run_times": {"this_property": ["Our DFT code, r²SCAN single point (8 atoms, 75 k-points): 6 s on 4 vCPUs (AMD EPYC).", "Our DFT code, HSE06 single point (8 atoms, 5×5×5 k-mesh): 29 s on 16 vCPUs (AMD EPYC).", "Our DFT code, r²SCAN single point with band energies (8 atoms, 147 k-points, bands at 4 k-points): 5 s on 4 vCPUs (AMD EPYC).", "Our DFT code, r²SCAN DFPT Γ-point phonons, permittivity and Born charges with their ground state (8 atoms, 147 k-points, 147-point k-mesh for the density and further k-points of its own for the field's response): 31 s on 16 vCPUs (AMD EPYC).", "pydefect, finite-size charge corrections, 11 runs: 2 to 3 s each on 4 vCPUs, summing to 26 s.", "Its runs, timed or not, include those on the perfect crystal, and any on an element, but not those behind its hull of competing phases."]}}